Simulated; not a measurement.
{"formula": "Sr2ZnP2", "space_group": "Cmc2_1", "property": "point defect", "of": {"defect": "Sr on Zn's site"}, "method": {"name": "HSE06 supercell at one k-point, with the atoms held where r²SCAN+rVV10 left them after a search in PBEsol, and corrected for its size", "program": "VASP 6.6.1, with our DFT code for the band gap and the permittivities, and pydefect 0.10.1 for the correction"}, "notes": ["Charges from +2 to −2 were calculated, in a supercell of 50 atoms whose images lie 11.1 Å apart. There, at one mean-value k-point, away from Γ, VASP relaxed 17 defect structures with PBEsol, and then, with r²SCAN+rVV10, the best at each charge that the defect held. A relaxation stops, often at its first step in the second functional, once it is predicted to gain under 4 meV more in the first or 8 meV in the second, and that gain is counted. One that runs out of steps may have up to 50 meV left. The size correction (after Kumagai and Oba) uses a static permittivity of 14.3 to 18.2 by axis.", "VASP then ran HSE06 on one of the defect's structures and on the perfect cell, with the atoms held. Those are the states that were stable in r²SCAN or might become so, and the hybrid hasn't tested any other charge. The valence-band top is the perfect cell's highest level, moved by r²SCAN's step from its k-point to the true top, and the gap of 1.5 eV is HSE06's by our DFT code.", "An electron that might trap itself beside it wasn't sought. Only the nearest neighbours are listed, so longer bonds may be left out.", "The remaining notes are on the crystal's structure and ground state.", "The gap in r²SCAN+rVV10 is typically 20 to 30% too narrow, by our tests."], "values": {"host_band_gap_eV": 1.54, "stable_charges": [0], "transition_levels": []}, "structure": {"cell": {"a": 4.197, "b": 16.093, "c": 7.395}, "sites": [["Sr", "4a", 0, 0.0348, 0], ["Sr", "4a", 0, 0.2064, 0.3281], ["Zn", "4a", 0, 0.4054, 0.1412], ["P", "4a", 0, 0.165, 0.7215], ["P", "4a", 0, 0.4385, 0.7982]], "relaxed_in": "r²SCAN+rVV10", "starting_structure": "a calculated one from the Alexandria database"}, "ground_state": {"method": "r²SCAN+rVV10", "program": "our DFT code", "energy_above_hull_meV_per_atom": 0, "magnetic_order": "none"}, "notes_on_the_results": {"notes": ["The defect is neutral at every Fermi level, with no level found in the gap. No positive state was found to be stable in the gap. No negative state was found to be stable in the gap.", "Counting from the valence-band top, the study from r²SCAN+rVV10's energies, in the same gap, has no level in the gap.", "At a charge of 0, it has 4 P at 2.78 to 2.90 Å and 2 Sr at 3.30 Å, where Zn had 4 P at 2.46 to 2.77 Å and 2 Sr at 3.14 Å."], "on_the_method": {"known_error": "This sort of defect wasn't checked systematically, but donors' levels deeper than 0.1 eV were 0.3 eV from measured ones on average, and anion vacancies' 0.5 eV."}}, "run_times": {"this_property": ["Our DFT code, r²SCAN single point, 2 runs (10 atoms): 15 s (160 k-points) and 18 s (48 k-points) on 4 vCPUs (AMD EPYC).", "Our DFT code, r²SCAN single point with band energies, 2 runs (10 atoms, 48 k-points): 11 s (bands at 8 k-points) and 24 s (bands at 66 k-points) on 4 vCPUs (AMD EPYC).", "Our DFT code, HSE06 single point (10 atoms, 80 k-points): 48 s on 16 vCPUs (AMD EPYC).", "Our DFT code, r²SCAN single point with band energies (10 atoms, 80 k-points, bands at 4 k-points): 19 s on 4 vCPUs (Intel Xeon).", "Our DFT code, r²SCAN DFPT Γ-point phonons, permittivity and Born charges with their ground state (10 atoms, 120 k-points, 540-point k-mesh for the density and further k-points of its own for the field's response): 68 s on 16 vCPUs (AMD EPYC).", "pydefect, finite-size charge corrections, 16 runs: 1 to 3 s each on 4 vCPUs, summing to 32 s.", "Its runs, timed or not, include those on the perfect crystal, and the semilocal search for the defect's structures."]}}